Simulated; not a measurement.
{"formula": "Cs2ThCl6", "space_group": "P-3m1", "property": "refractive index and optical absorption", "method": {"name": "r²SCAN+rVV10 by independent particles, moved to HSE06's gap, without excitons, local fields, phonons or spin–orbit coupling", "program": "dft", "known_error": "In our tests on 54 crystals with direct gaps over 1.2 eV, it missed the refractive index measured below the gap by 3% on average, while Abbe numbers were about a quarter too high, and absorption near the edge was often only half the measured."}, "notes": ["The onsets rest on HSE06's gap, which is too narrow in such halides, and leave out excitons, which lower a real edge and so take back part of that error. In our tests on five, that gap lay from 1.5 eV under the measured edge of absorption to 0.3 above it.", "Coordinates of k are in the reciprocal axes of the conventional cell.", "The remaining notes are on the crystal's structure and ground state.", "A real form can lie above another if it is made at high pressure or temperature. DFT can also misrank two forms, as r²SCAN puts rutile above anatase, and hcp Co above bcc.", "The gap of a halide in r²SCAN+rVV10 is typically 25 to 35% too narrow, by our tests."], "caution": "The crystal's structure or ground state is in some doubt; see the notes after the results.", "values": {"refractive_index_at_long_wavelengths": 1.72, "electronic_permittivity": 2.95, "refractive_index_at_589_nm": 1.74, "refractive_index_at_589_nm_by_polarisation": {"across c": 1.75, "along c": 1.73}, "birefringence_at_long_wavelengths": 0.017, "birefringence_at_589_nm": 0.018, "abbe_number": 44, "onset_of_direct_absorption_at_1_per_μm_eV": 6.53, "onset_above_band_gap_eV": 0.19, "onset_of_direct_absorption_at_10_per_μm_eV": 6.58, "direct_absorption_at_589_nm_per_μm": 0, "efficiency_of_an_ideal_solar_cell_0.5_μm_thick_by_direct_absorption_percent": 0.0}, "structure": {"cell": {"a": 7.541, "c": 5.972}, "sites": [["Cs", "2d", "1/3", "2/3", 0.2624], ["Th", "1a", 0, 0, 0], ["Cl", "6i", 0.1718, 0.8282, 0.754]], "relaxed_in": "r²SCAN+rVV10", "starting_structure": "a measured one from the Crystallography Open Database"}, "ground_state": {"method": "r²SCAN+rVV10", "program": "dft", "energy_above_hull_meV_per_atom": 14, "magnetic_order": "none"}, "notes_on_the_results": {"notes": ["Every transition is moved up by 1.10 eV, which makes the least direct gap 6.34 eV, as in HSE06. That is also its band gap.", "The transition across r²SCAN+rVV10's least direct gap, at a point near k = (0, 0.26, 0.34), is forbidden or nearly so: its Kane energy 2|p|²/m is under 0.01 eV. The first transition at that point whose mean Kane energy is 1 eV or more lies 1.04 eV higher.", "The polarisations' onsets lie close together: their spread, from where one reaches 1 per μm to where all do, is 0.01 eV.", "Up to 13 eV, the mean ε₂, smoothed, has peaks of 3.6 at 7.5 eV, 2.4 at 8.8 eV and 4.2 at 9.9 eV.", "The remaining notes are on the crystal's structure and ground state.", "The crystal lies 14 meV per atom above another structure of this formula, one from our own calculations in space group C2/c."]}, "run_times": {"this_property": ["HSE06 single point with band energies (9 atoms, 36 k-points, bands at 4 k-points): 15 s on 16 vCPUs (AMD EPYC).", "r²SCAN+rVV10 single point with independent-particle optics, 2 runs (9 atoms, 80 k-points): 18 s (1 k-point for the optics, 40 empty bands) and 5.0 min (64 empty bands) on 4 vCPUs (AMD EPYC).", "Together these used 25 vCPU-minutes."]}}